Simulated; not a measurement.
{"material": "amorphous SiO₂/largely crystalline HfO₂ with an oxide layer of 75% Yb and 25% Ti", "family": "dipole layers between amorphous silica and largely crystalline hafnia", "design": {"dopant": "Ti", "codopant": "Yb", "share": 75}, "added_cations_1e14_per_cm2": {"Ti": 1.81, "Yb": 5.44}, "method": "Learned potentials made this structure. NEP89 quenched the two films, and PET-MAD relaxed them, and then, with every mass set to 25 u, melted the middle of the stack at 5000 K, held it at 3200 K for 4.5 ps, cooled it to 1400 K in 9 ps and then to 100 K, and relaxed it. r²SCAN in VASP at 420 eV (PAW, Γ point, dipole correction) then relaxed it for up to 12 steps, towards 0.12 eV/Å. Atoms tagged 0 stayed where the potentials put them, and those tagged 2 moved as one body. A threshold shift is the vacuum step of a blank, which is the same stack with a layer of HfO₂, less this stack's. The learned potential is poor for open 4f shells, so it melted Lu in place of Yb, and only the DFT relaxation tells the two apart. There Yb is trivalent, with its 4f electrons held in the core, so their levels are left out of the gap. Our DFT code has no PAW file of Eu, Gd or Yb with 4f in the core, so VASP calculated these cells. The undoped ones are our DFT code's.", "check_against_measurements": "This method missed its check: for six elements, differences between mean shifts were 0.32 V off, where 0.25 was allowed and predicting no change gives 0.44. That supports a large change's direction, and not its size. The other quantities are unchecked. Measured with Ti alone, in other stacks: about +0.25 V for 1 nm of its oxide (Maeng et al., Applied Physics Letters 96, 082905, 2010). No measured shift was compared for Yb.", "limits": "There is no silicon channel, gate metal or fixed charge, and the layer was put at the interface by hand. The potentials have no explicit long-range electrostatics. PET-MAD's energies favour large dipoles more than r²SCAN's do, so it probably exaggerates differences between layers. The slab's free faces can set its gap. The melt's height is fixed by an assumed volume for each oxide, which the added thickness mostly repeats.", "note": "This is one small glass. Its step scatters from glass to glass by 0.6 to 1.2 V, depending on the layer, so only the mean of many is a prediction. A state's shares are of its weight inside VASP's PAW spheres, and another division would give other shares.", "zero_of_the_shifts": "The blank only adds HfO₂ to HfO₂, which should shift nothing, yet its vacuum step lies 0.26 ± 0.05 V from that of the stack with no layer, for an unknown cause. So the zero of these shifts is unsure by about that much, and those from the blank were mostly more negative than the measured ones. This layer's mean shift is negative from the blank and positive from the stack with no layer, so the calculation doesn't show which way it moves a threshold.", "threshold_shift_of_all_cells_V": {"mean": -0.137, "standard_error": 0.068, "cells": 126, "mean_from_the_stack_with_no_layer": 0.123}, "r2SCAN": {"vacuum_step_hafnia_less_silica_eV": -2.777, "slab_gap_eV": 2.388, "highest_filled_state_shares": {"O": 0.95, "Si": 0.01, "Hf": 0.0, "Yb": 0.04, "Ti": 0.0}, "lowest_empty_state_shares": {"O": 0.1, "Si": 0.0, "Hf": 0.09, "Yb": 0.0, "Ti": 0.81}, "threshold_shift_V": 0.948, "largest_force_left_eV_per_angstrom": 0.391, "dopants": {"Ti": {"effective_coordination_number": 6.2, "oxygen_bond_angstrom": 1.978, "share_of_its_oxygens_on_Si": 0.31, "share_of_its_oxygens_on_Hf": 0.85}, "Yb": {"effective_coordination_number": 5.16, "oxygen_bond_angstrom": 2.207, "share_of_its_oxygens_on_Si": 0.69, "share_of_its_oxygens_on_Hf": 0.45}}, "Si_O_Si_bridges": 39, "oxygens_on_one_Si": 19, "O_O_bonds": 0}, "structure_from_the_learned_potentials": {"cell_angstrom": [10.5, 10.5, 29.0], "elements": "O O Si O O Si O O O O Si Si O Si O O Si Si Si O Si O O O Si Si O O O O Si Si O O O O Si O O O O O Si O Si Si O Si O O O O Si O O O O O O O O Si O Si Si Si O O Si O O O O O Hf O O O O O O Hf Hf Hf Hf O Hf Hf O O O O O O O Hf O Hf O O O O O O Hf O Hf Hf O O Hf O Hf O O O O O Hf Hf Hf O O Hf O O O Hf O O O Hf Hf O O Hf O O O O Hf Hf O O O Yb Yb O O O Yb O Ti O O O Ti O O Yb Yb O Yb O O", "tags": "100111001101111001110010100101000110100000010100001100010110011111110101211221212111122111112222212112211222112221221111111122221112212212112222111111111111111111111", "positions_angstrom": [[2.251, 3.47, 15.077], [4.109, 6.675, 7.43], [1.584, 4.051, 7.953], [0.713, 1.872, 10.135], [7.127, 6.905, 10.853], [9.523, 8.029, 13.48], [2.352, 7.379, 5.676], [8.678, 5.124, 7.57], [6.422, 4.284, 11.301], [8.571, 3.328, 9.581], [1.629, 8.667, 6.397], [0.076, 0.554, 10.808], [1.86, 7.82, 10.708], [1.825, 9.007, 9.572], [4.794, 4.577, 13.283], [1.655, 8.47, 8.023], [7.398, 9.168, 8.486], [6.1, 5.679, 10.488], [4.314, 6.068, 12.749], [0.642, 5.508, 16.113], [3.836, 0.393, 6.255], [2.869, 3.189, 7.485], [6.72, 2.52, 19.629], [0.127, 3.354, 7.789], [0.776, 4.054, 15.426], [7.943, 5.652, 6.206], [7.91, 9.407, 5.386], [0.417, 9.806, 9.854], [6.96, 10.434, 7.566], [3.143, 9.928, 9.878], [5.672, 6.67, 7.85], [6.789, 10.482, 5.945], [5.194, 10.15, 5.705], [3.321, 2.042, 10.134], [9.084, 0.971, 11.275], [5.534, 3.272, 6.611], [1.963, 2.842, 10.499], [0.074, 8.82, 5.909], [6.182, 8.06, 8.545], [6.534, 6.389, 6.518], [7.602, 4.289, 5.334], [2.514, 9.981, 6.003], [3.943, 3.288, 6.255], [5.607, 0.932, 9.957], [9.007, 8.393, 6.112], [6.33, 3.593, 12.956], [3.984, 0.674, 7.86], [2.973, 6.073, 6.424], [8.116, 2.613, 7.237], [3.692, 1.853, 5.501], [1.805, 4.17, 9.572], [2.686, 6.186, 12.708], [9.042, 3.619, 8.084], [3.614, 4.779, 5.601], [7.008, 1.477, 5.301], [5.609, 5.675, 16.436], [8.846, 6.849, 5.559], [0.354, 7.281, 12.899], [10.164, 9.359, 14.261], [8.65, 8.45, 7.71], [5.913, 5.393, 8.818], [4.098, 0.757, 9.48], [1.94, 3.127, 12.079], [1.836, 7.504, 12.306], [5.77, 4.09, 15.996], [7.324, 8.482, 11.355], [7.689, 9.417, 10.036], [8.714, 8.534, 12.186], [7.038, 2.917, 6.07], [4.705, 6.177, 11.166], [1.665, 5.462, 7.175], [4.92, 7.161, 13.738], [0.41, 5.954, 23.693], [0.812, 0.358, 12.278], [10.37, 5.848, 17.908], [8.05, 7.695, 21.684], [5.33, 0.7, 21.879], [9.192, 4.071, 18.031], [8.095, 2.443, 23.639], [3.736, 7.772, 17.966], [0.405, 2.454, 23.698], [8.015, 0.795, 19.391], [2.507, 7.986, 19.631], [2.784, 4.046, 19.656], [4.991, 6.176, 18.343], [0.403, 9.456, 23.699], [6.802, 4.194, 23.266], [7.957, 7.518, 19.458], [1.388, 9.592, 19.79], [5.444, 2.239, 12.791], [8.573, 7.219, 14.474], [9.152, 1.288, 17.77], [8.05, 4.192, 21.681], [8.095, 9.44, 23.645], [5.33, 4.199, 21.876], [1.552, 7.705, 23.27], [0.08, 0.702, 21.882], [4.964, 9.468, 17.714], [2.8, 7.711, 21.683], [6.31, 0.432, 18.302], [8.634, 6.873, 17.668], [8.05, 0.691, 21.686], [5.33, 7.703, 21.878], [9.278, 2.446, 20.029], [5.225, 2.291, 18.175], [0.078, 7.704, 21.883], [4.214, 2.45, 22.165], [6.801, 7.695, 23.269], [6.289, 7.967, 18.306], [1.036, 7.038, 18.842], [1.55, 0.704, 23.273], [8.1, 5.939, 23.639], [9.466, 2.449, 22.168], [4.288, 4.223, 18.312], [5.654, 2.448, 23.693], [2.846, 9.456, 23.644], [3.662, 6.012, 20.005], [3.997, 2.319, 19.928], [7.882, 4.167, 19.575], [2.168, 1.467, 16.094], [9.75, 0.034, 16.026], [6.753, 3.491, 17.235], [0.723, 1.356, 14.581], [2.518, 0.662, 19.567], [2.801, 4.202, 21.68], [2.851, 5.954, 23.634], [2.848, 2.458, 23.642], [9.468, 5.948, 22.167], [1.441, 2.416, 20.038], [4.656, 2.901, 16.1], [8.634, 9.407, 19.836], [9.464, 9.451, 22.171], [6.799, 0.694, 23.27], [4.018, 9.582, 19.89], [5.657, 5.948, 23.69], [4.218, 5.951, 22.162], [6.596, 5.748, 19.523], [0.08, 4.199, 21.882], [9.194, 5.906, 20.023], [1.31, 1.214, 17.971], [1.555, 4.202, 23.268], [4.213, 9.452, 22.169], [5.652, 9.448, 23.697], [2.801, 0.708, 21.687], [8.674, 1.337, 14.962], [8.588, 3.119, 16.008], [7.3, 7.675, 16.024], [3.772, 0.768, 17.652], [1.16, 4.329, 18.585], [7.848, 2.953, 12.672], [4.732, 9.211, 13.726], [5.463, 9.122, 15.841], [0.177, 2.615, 18.592], [3.184, 0.669, 14.353], [0.378, 2.884, 16.576], [6.753, 3.953, 14.683], [1.456, 10.219, 13.914], [6.146, 9.144, 12.224], [10.01, 3.861, 14.429], [7.289, 2.088, 10.664], [3.485, 2.751, 13.398], [1.401, 10.067, 15.964], [9.711, 2.084, 13.143], [8.42, 9.318, 16.56], [2.545, 8.785, 13.139]]}, "structure_after_r2SCAN": {"cell_angstrom": [10.5, 10.5, 29.0], "elements": "O O Si O O Si O O O O Si Si O Si O O Si Si Si O Si O O O Si Si O O O O Si Si O O O O Si O O O O O Si O Si Si O Si O O O O Si O O O O O O O O Si O Si Si Si O O Si O O O O O Hf O O O O O O Hf Hf Hf Hf O Hf Hf O O O O O O O Hf O Hf O O O O O O Hf O Hf Hf O O Hf O Hf O O O O O Hf Hf Hf O O Hf O O O Hf O O O Hf Hf O O Hf O O O O Hf Hf O O O Yb Yb O O O Yb O Ti O O O Ti O O Yb Yb O Yb O O", "tags": "100111001101111001110010100101000110100000010100001100010110011111110101211221212111122111112222212112211222112221221111111122221112212212112222111111111111111111111", "positions_angstrom": [[2.424, 3.433, 14.592], [4.109, 6.675, 7.43], [1.584, 4.051, 7.953], [0.83, 1.584, 9.806], [7.267, 6.936, 10.76], [9.694, 7.917, 13.296], [2.352, 7.379, 5.676], [8.678, 5.124, 7.57], [6.605, 4.369, 11.251], [8.61, 3.273, 9.582], [1.629, 8.667, 6.397], [0.133, 0.38, 10.66], [2.039, 7.633, 10.604], [1.858, 8.884, 9.566], [4.914, 4.504, 13.2], [1.655, 8.47, 8.023], [7.398, 9.168, 8.486], [6.211, 5.726, 10.443], [4.449, 6.017, 12.737], [0.947, 5.603, 15.719], [3.836, 0.393, 6.255], [2.869, 3.189, 7.485], [6.83, 2.592, 19.264], [0.127, 3.354, 7.789], [1.018, 4.141, 15.037], [7.943, 5.652, 6.206], [7.91, 9.407, 5.386], [0.379, 9.518, 9.876], [6.96, 10.434, 7.566], [3.1, 9.908, 9.882], [5.672, 6.67, 7.85], [6.789, 10.482, 5.945], [5.194, 10.15, 5.705], [3.357, 1.992, 10.325], [9.202, 0.912, 11.142], [5.534, 3.272, 6.611], [1.86, 2.69, 10.386], [0.074, 8.82, 5.909], [6.182, 8.06, 8.545], [6.534, 6.389, 6.518], [7.602, 4.289, 5.334], [2.514, 9.981, 6.003], [3.943, 3.288, 6.255], [5.586, 0.813, 9.966], [9.007, 8.393, 6.112], [6.528, 3.58, 12.763], [3.984, 0.674, 7.86], [2.973, 6.073, 6.424], [8.116, 2.613, 7.237], [3.692, 1.853, 5.501], [1.801, 4.087, 9.575], [2.812, 6.037, 12.673], [9.042, 3.619, 8.084], [3.614, 4.779, 5.601], [7.008, 1.477, 5.301], [5.732, 5.754, 16.096], [8.846, 6.849, 5.559], [0.476, 7.091, 12.74], [10.37, 9.207, 14.107], [8.65, 8.45, 7.71], [5.913, 5.393, 8.818], [4.084, 0.698, 9.485], [1.611, 2.945, 11.96], [1.968, 7.335, 12.197], [5.915, 4.164, 15.706], [7.497, 8.48, 11.297], [7.722, 9.486, 10.01], [8.948, 8.517, 12.007], [7.038, 2.917, 6.07], [4.838, 6.219, 11.164], [1.665, 5.462, 7.175], [5.013, 7.151, 13.711], [0.443, 6.04, 23.232], [0.954, 0.274, 12.087], [10.485, 5.944, 17.41], [8.083, 7.781, 21.223], [5.363, 0.786, 21.418], [9.342, 4.162, 17.561], [8.128, 2.53, 23.177], [3.823, 7.854, 17.567], [0.438, 2.54, 23.237], [8.117, 0.886, 18.965], [2.546, 8.056, 19.173], [2.867, 4.149, 19.221], [5.079, 6.273, 17.957], [0.436, 9.543, 23.238], [6.835, 4.281, 22.804], [8.068, 7.597, 19.003], [1.478, 9.674, 19.392], [5.623, 2.242, 12.467], [8.672, 7.147, 14.247], [9.247, 1.413, 17.357], [8.083, 4.279, 21.219], [8.127, 9.526, 23.183], [5.362, 4.286, 21.414], [1.585, 7.791, 22.809], [0.113, 0.788, 21.421], [5.041, 9.556, 17.393], [2.833, 7.797, 21.222], [6.396, 0.51, 17.951], [8.696, 6.904, 17.241], [8.083, 0.778, 21.225], [5.362, 7.789, 21.416], [9.362, 2.557, 19.593], [5.341, 2.366, 17.839], [0.111, 7.791, 21.422], [4.247, 2.536, 21.704], [6.834, 7.781, 22.807], [6.364, 8.06, 17.948], [1.031, 7.22, 18.362], [1.583, 0.791, 22.812], [8.132, 6.025, 23.178], [9.498, 2.535, 21.706], [4.38, 4.318, 17.924], [5.686, 2.534, 23.232], [2.879, 9.542, 23.182], [3.713, 6.107, 19.575], [4.074, 2.408, 19.524], [7.969, 4.258, 19.069], [2.29, 1.519, 15.739], [9.88, 0.021, 15.721], [6.903, 3.632, 16.983], [0.797, 1.286, 14.384], [2.584, 0.742, 19.132], [2.834, 4.289, 21.218], [2.884, 6.041, 23.173], [2.881, 2.544, 23.18], [9.5, 6.035, 21.705], [1.555, 2.506, 19.585], [4.859, 2.925, 15.83], [8.744, 9.499, 19.43], [9.496, 9.538, 21.709], [6.832, 0.781, 22.809], [4.08, 9.649, 19.478], [5.69, 6.034, 23.228], [4.251, 6.038, 21.7], [6.686, 5.841, 19.105], [0.112, 4.286, 21.42], [9.259, 5.974, 19.586], [1.325, 1.204, 17.572], [1.588, 4.288, 22.807], [4.246, 9.538, 21.707], [5.685, 9.534, 23.235], [2.834, 0.795, 21.225], [8.86, 1.309, 14.651], [8.726, 3.099, 15.644], [7.326, 7.734, 15.66], [3.858, 0.857, 17.309], [1.203, 4.516, 18.292], [8.028, 2.901, 12.52], [4.79, 9.216, 13.521], [5.545, 9.22, 15.548], [0.285, 2.725, 18.171], [3.322, 0.694, 13.973], [0.706, 3.017, 16.251], [6.953, 3.971, 14.445], [1.6, 10.124, 13.708], [6.38, 9.115, 12.253], [10.164, 3.912, 14.17], [7.359, 1.924, 10.624], [3.595, 2.667, 12.886], [1.662, 10.056, 15.673], [10.01, 2.196, 12.814], [8.482, 9.368, 16.246], [2.642, 8.654, 12.983]]}, "run_times": ["melt and quench of 2 cells with the learned potential PET-MAD, 64 runs (165 atoms): 2,220 to 6,643 s each on 4 vCPUs (AMD EPYC, Intel Xeon).", "r²SCAN relaxation in VASP, 127 runs (165 atoms): 1,233 to 15,288 s each on 16 vCPUs (AMD EPYC, Intel Xeon).", "HSE06 single point in VASP, 4 runs (165 atoms): 1,239 to 1,842 s each on 16 vCPUs (AMD EPYC, Intel Xeon)."]}